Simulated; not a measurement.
{"formula": "HgCd7Te8", "space_group": "F-43m", "property": "barrier to an ion's migration", "of": {"ion": "Cd", "charge": 2, "mechanism": "vacancy", "path": "the easiest"}, "method": {"name": "HSE06 in a supercell, on paths from nudged elastic bands in the learned potential PET-MAD", "program": "The DFT code, with UPET 0.3.1 and ASE 3.30 for the paths", "known_error": "In our tests on 21 barriers of charged defects in insulators, nearly all of them vacancies, HSE06 missed the measured one by 0.16 eV on average and was too low in 17, where r²SCAN missed by 0.13 eV."}, "notes": ["The barrier is the least energy, above the lowest form of one isolated vacancy, at which the hops that were found join into an endless path. The energy to make the vacancy, its binding to other defects, and zero-point motion are left out.", "The potential's own values and the size corrections come from structures that the learned potential PET-MAD relaxed and DFT didn't. The potential was trained on r²SCAN, and has no notion of charge.", "Each energy has its own size correction, for the strain between the defect and its periodic copies, which the potential finds in a cell of 256 atoms. By a sum over point charges, the charge's interaction with its copies makes the barrier too high by about 0.5 eV divided by the static permittivity, which wasn't calculated.", "HSE06 samples the supercell's whole zone with a mesh of 4 k-points.", "An element's sites are numbered in the order in which the structure lists them.", "Fixed settings of the search for hops, unless a run says otherwise: BFGS relaxes the defect's forms to 0.015 eV/Å or for 150 steps, whichever comes first. A band starts with 5 to 9 images between its ends, and has springs of 1 eV/Å² and the improved tangent. FIRE moves it to 0.3 eV/Å or for 25 steps, and then, with its top image climbing and looser limits for the others, to 0.04 eV/Å or for 80 steps. A band that passes a resting place is split there. A top image that hasn't settled is then moved on its own, by BFGS. A hop is given up if its ends relax to other places, if over 0.12 eV/Å is left on its top image, or if an atom jumps over 2.2 Å between images. In a larger cell BFGS relaxes each form and saddle to 0.01 eV/Å or for 110 steps, with a saddle kept from moving along its band. Any band still running 120 minutes into the search is stopped, and so is any relaxation at 180 minutes.", "Fixed settings of DFT's correction of a hop: it takes up to 10 quasi-Newton steps, which start from the potential's force constants and move no atom over 0.2 Å. They end once the next is predicted to change the energy by under 0.02 eV, or 0.06 after the last that is allowed, and that change is added. A saddle whose first forces reach 0.15 eV/Å (rms) is also tested by a step off it, if any step is left. HSE06 takes its own such steps after the semilocal functional's, from that one's geometry and force constants wherever it has settled the cell.", "The values leave out spin–orbit coupling.", "The remaining notes are on the crystal's structure and ground state.", "Without spin–orbit coupling, a narrow gap in r²SCAN+rVV10 of a compound of Sb, Te, Hg or Tl can be too wide as well as too narrow.", "With spin–orbit coupling a gap in r²SCAN+rVV10 is usually too narrow, so it needn't be nearer the real one than the gap without."], "caution": "Some of these results are doubtful; see the notes after them.", "structure": {"cell": {"a": 13.037}, "sites": [["Hg", "4a", 0, 0, 0], ["Cd", "4b", 0.5, 0.5, 0.5], ["Cd", "24g", 0.0003, 0.25, 0.25], ["Te", "16e", 0.375, 0.375, 0.375], ["Te", "16e", 0.8747, 0.8747, 0.8747]], "relaxed_in": "r²SCAN+rVV10", "starting_structure": "an ordered model of a disordered alloy, made by putting other elements into a structure from the Materials Project or the Crystallography Open Database and relaxing it with the learned potential PET-OMat"}, "values": {"barrier_eV": 1.1, "path_crosses_the_crystal": "in all three directions", "hops_calculated_in_DFT": [{"between": "Cd2 and Cd2", "length_Å": 4.6, "direction": "along ⟨110⟩", "saddle_above_the_lowest_form_eV": 1.06}, {"between": "Cd2 and Cd1", "length_Å": 4.61, "direction": "along ⟨110⟩", "saddle_above_the_lowest_form_eV": 1.1}, {"between": "Cd2 and Cd2", "length_Å": 4.61, "direction": "along ⟨110⟩", "saddle_above_the_lowest_form_eV": 1.12}], "energy_above_the_lowest_form_eV": {"Cd2": 0.0, "Cd1": 0.05}, "neighbours_of_the_moving_ion": {"at_the_limiting_saddle": "3 Te at 2.72 to 3.02 Å, 2 more Te at 3.27 Å and 2 Cd at 3.65 Å", "nearest_other_atom_there": "Te at 4.21 Å", "nearest_Te_there_had_they_not_moved": "2.35 to 3.22 Å", "nearest_Te_when_it_is_on_its_lattice_site": "4 at 2.82 Å"}, "size_correction_in_the_barrier_eV": -0.02, "by_the_learned_potential_alone": {"barrier_eV": 1.02, "energies_along_the_limiting_hop_without_size_correction_eV": [0.0, 0.07, 0.22, 0.46, 0.78, 0.99, 1.03, 0.92, 0.56, 0.22, 0.08], "limiting_hop_bows_by_Å": 0.8}}, "ground_state": {"method": "r²SCAN+rVV10", "program": "dft", "energy_above_hull_meV_per_atom": 2, "magnetic_order": "none"}, "notes_on_the_results": {"notes": ["The supercell has 64 atoms and repeats every 13.0 Å, with the crystal's lattice held. The vacancy is made by removing Cd²⁺, against a uniform background charge, so no polaron goes with it. The lattice is r²SCAN+rVV10's, and HSE06's own could give another barrier. Nothing is added to HSE06 for the dispersion forces that the ground state's method has. The potential has no notion of charge, so its own energies may be those of another charge.", "As the potential relaxes it, without DFT, the vacancy is lowest at Cd2. It is 0.08 eV higher at Cd1.", "For the lowest vacancy and the other form, DFT's energy is that of a structure which the potential relaxed and DFT didn't, since DFT's forces on it were already small.", "For comparison, r²SCAN+rVV10 by the DFT code puts the limiting saddle 1.01 eV above the same form of the vacancy, with the same correction for the cell's size, where HSE06 has 1.10. The semilocal functional's forces were already small for the vacancy, which it left as the potential had relaxed it.", "On the vacancy as the potential had relaxed it, HSE06 found forces of 0.04 eV/Å (rms), so small that the gain from relaxing was only estimated. On the saddle as r²SCAN+rVV10 had relaxed it, HSE06 found forces of 0.04 eV/Å (rms), so small that the gain from relaxing was only estimated.", "In the supercell the potential has 1.03 eV for the saddle that limits its own easiest path, and on the same structures, with no atom moved, a second potential, PET-OMat, has 0.96 eV.", "The search follows a limited number of forms and hops, and can miss a lower path. Of 6 candidate hops, 4 were followed to a saddle.", "The remaining notes are on the crystal's structure and ground state.", "The ground state's band edges weren't searched for again with spin–orbit coupling, so its gap with that may be too wide."]}, "run_times": {"this_property": ["HSE06 single point (16 atoms, 4 k-points): 25 s on 16 vCPUs (Intel Xeon).", "HSE06 single point, 5 runs (63 atoms, 4 k-points, charged cell): 82 s to 2.6 min each on 32 vCPUs (AMD EPYC), summing to 10 min.", "r²SCAN+rVV10 single point, 2 runs (4 k-points): 11 s (16 atoms) and 48 s (63 atoms, charged cell) on 4 vCPUs.", "r²SCAN+rVV10 single point, 7 runs (63 atoms, 4 k-points, charged cell): 28 to 66 s each on 16 vCPUs, summing to 5.3 min.", "The learned potential PET-MAD, relaxations and nudged elastic bands for a vacancy's hops (63 atoms, at least 4 paths, minima and saddles relaxed again with 255 atoms): 2.7 min on 16 vCPUs (AMD EPYC).", "The learned potential PET-MAD, finite-difference Hessian to precondition DFT's steps, 5 runs (63 atoms): 38 to 42 s each on 4 vCPUs (AMD EPYC), summing to 3.3 min.", "Together these used 8.1 vCPU-hours."]}}